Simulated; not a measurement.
{"formula": "Na2WO4", "space_group": "Fd-3m", "property": "relaxed structure and ground state", "method": {"name": "r²SCAN", "program": "dft", "spin_orbit_shift_from": {"band gap": "r²SCAN+SOC", "formation energy": "r²SCAN+SOC"}, "in_general": "The crystal is relaxed with density functional theory in a plane-wave PAW code, using r²SCAN, a meta-GGA functional, with spin. DFT starts from a learned potential's guess (PET-MAD or PET-OMat) where that lies near the starting structure, and from the starting structure too where the guess goes far. A few collinear magnetic orders are tried wherever a moment survives, and the relaxation keeps the starting symmetry unless such an order lowers it. All this is at 0 K, for perfectly ordered crystals, without zero-point energy, spin–orbit coupling, a Hubbard U or long-range dispersion forces."}, "structure": {"origin_choice": 2, "cell": {"a": 9.089}, "sites": [["Na", "16c", 0, 0, 0], ["W", "8b", 0.375, 0.375, 0.375], ["O", "32e", 0.2617, 0.2617, 0.2617]], "relaxed_in": "r²SCAN", "starting_structure": "a measured one from the Crystallography Open Database", "before_relaxation": {"space_group": "Fd-3m", "origin_choice": 2, "cell": {"a": 9.13}, "sites": [["Na", "16c", 0, 0, 0], ["W", "8b", 0.375, 0.375, 0.375], ["O", "32e", 0.2622, 0.2622, 0.2622]]}}, "values": {"volume_Å3_per_atom": 13.41, "density_g_per_cm3": 5.2, "formation_energy_eV_per_atom": -2.339, "cohesive_energy_eV_per_atom": 5.41, "band_gap_eV": 5.71, "least_direct_gap_eV": 5.74, "formation_energy_with_spin_orbit_eV_per_atom": -2.332, "band_gap_with_spin_orbit_eV": 5.68, "magnetic_order": "none"}, "measured": ["Measured at 298 K: a = 9.130 Å (Fortes, Acta Crystallographica E, 2015; COD 2240656). The relaxed volume is 1.3% smaller. In the measured cell, the relaxed fractional coordinates put every atom within 0.01 Å of its measured place."], "notes_on_the_results": {"notes": ["Relaxed Na₂WO₄: space group Fd-3m, 14 atoms in the primitive cell, 13.41 Å³ per atom, 5.20 g/cm³", "Neighbours: Na has 6 O at 2.38 Å [NaO₆ octahedron, angles 85 to 95°]. W has 4 O at 1.78 Å [WO₄ tetrahedron]. O has 1 W at 1.78 Å and 3 Na at 2.38 Å. The shortest Na–Na distance is 3.21 Å, Na–W 3.77 Å and W–W 3.94 Å.", "Formation energy: −2.339 eV per atom, from bcc Na (space group Im-3m), bcc W (space group Im-3m) and O₂ molecules.", "Cohesive energy: 5.41 eV per atom, from free atoms. The elements' own are Na 1.08, W 7.97, O 2.84. The calculated values leave out spin–orbit coupling, which lowers the cohesive energy of this crystal by 0.06 eV per atom, to 5.35. That estimate combines the change in its formation energy with those in the elements' own cohesive energies.", "Magnetism: no moments survive from a start with parallel spins.", "Band gap (r²SCAN): 5.71 eV, indirect, from Γ to a point near k = (0.59, 0, 0). The least direct gap is 5.74 eV, at Γ. Here k is in the reciprocal axes of the conventional cell.", "Band gap in r²SCAN, with spin–orbit coupling: 5.68 eV, against 5.71 eV without it. With it the least direct gap is 5.71 eV.", "In r²SCAN the coupling raises the formation energy by 0.007 eV per atom, to −2.332."]}, "run_times": {"this_calculation": ["r²SCAN single point, 3 runs (14 atoms): from 3 s (3×3×3 k-mesh) to 13 s (4×4×4 k-mesh, spin-polarised) on 4 vCPUs, summing to 21 s.", "r²SCAN relaxation (14 atoms, 4×4×4 k-mesh, 4 steps): 9 s on 4 vCPUs (AMD EPYC).", "r²SCAN single point with band energies, 2 runs (14 atoms, 4×4×4 k-mesh): 6 s (bands at 8 k-points) and 7 s (bands at 33 k-points) on 4 vCPUs.", "r²SCAN+SOC single point with band energies (14 atoms, 3×3×3 k-mesh, bands at 10 k-points): 23 s on 4 vCPUs (AMD EPYC).", "Together these used 4.4 vCPU-minutes."]}}